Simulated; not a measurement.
{"formula": "MgIn2F4", "space_group": "C2/c", "property": "band gap under pressure", "method": {"name": "r²SCAN, from cells of slightly less and more volume with the shape and atoms relaxed, at 0 K", "program": "dft", "known_error": "In our tests of r²SCAN on nine mostly stiff crystals without moments, the gap's dE/d ln V was on average 1.0 eV from the measured one and its dE/dP 7 meV per GPa, though a soft crystal's error per GPa can be many times that."}, "notes": ["The remaining notes are on the crystal's structure and ground state.", "The gap of a halide in r²SCAN is typically 25 to 35% too narrow, by our tests."], "structure": {"cell": {"a": 10.373, "b": 8.504, "c": 5.287, "beta": 93.5}, "sites": [["Mg", "4e", 0, 0.0866, 0.25], ["In", "8f", 0.1584, 0.3557, 0.7373], ["F", "8f", 0.0975, 0.0869, 0.5864], ["F", "8f", 0.1333, 0.2325, 0.1263]], "relaxed_in": "r²SCAN", "starting_structure": "a calculated one from the Alexandria database"}, "values": {"gap_slope_with_pressure_meV_per_GPa": -147, "gap_slope_with_log_volume_eV": 3.18, "least_direct_gap_slope_with_log_volume_eV": 3.93, "hydrostatic_bulk_modulus_GPa": 21.7}, "ground_state": {"method": "r²SCAN", "program": "dft", "energy_above_hull_meV_per_atom": 63, "band_gap_eV": 1.51, "magnetic_order": "none"}, "notes_on_the_results": {"notes": ["With 2% less and more volume (steps of 0.02 in ln V), and the shape and atoms relaxed, the pressure changes by +0.46 and −0.41 GPa, which is a bulk modulus of 21.7 GPa. Each 1% of volume changes a by 0.32%, b by 0.39% and c by 0.27%, and the angles too.", "The r²SCAN gap changes by −63 meV when squeezed and by +64 meV when stretched, so dE/d ln V is 3.18 eV and dE/dP is −146.6 meV per GPa.", "The least direct gap changes by −77 meV when squeezed and by +80 meV when stretched, so its dE/d ln V is 3.93 eV and its dE/dP is −181.1 meV per GPa.", "The remaining notes are on the crystal's structure and ground state.", "The crystal's relaxation began in space group P-1 with 14 atoms in the primitive cell, and ended within 0.03 Å of the higher symmetry of space group C2/c."]}, "run_times": {"this_property": ["r²SCAN relaxation in a fixed cell, 11 runs (14 atoms, 168 k-points): from 8 s (2 steps) to 32 s (4 steps) on 16 vCPUs (AMD EPYC), summing to 3.4 min.", "r²SCAN single point with band energies, 3 runs (14 atoms, 48 k-points): from 7 s (bands at 95 k-points) to 9 s (bands at 96 k-points) on 16 vCPUs (AMD EPYC), summing to 25 s.", "Together these used 62 vCPU-minutes."]}}